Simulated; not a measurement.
{"formula": "YSc4S4", "space_group": "C2/m", "property": "plasma frequency and Fermi velocity", "method": {"name": "r²SCAN", "program": "The DFT code and BoltzTraP2 26.3.1", "known_error": "In our tests on 28 metals, its plasma frequencies missed the measured ones by 13% in the median and were mostly too high, most of all in the magnets Fe and FeSn, at 1.7 and 2.6 times the measured."}, "notes": ["BoltzTraP2 interpolated the bands from 2378 irreducible k-points. The sums over the Fermi surface are at 300 K, without spin–orbit coupling. The plasma frequency is Drude's, unscreened. All electrons are taken to have one mean free path λ, which isn't calculated. Correlations that make electrons heavier are left out."], "values": {"plasma_frequency_eV": 2.98, "rms_fermi_velocity_1e5_m_per_s": 3.52, "resistivity_times_mean_free_path_1e-16_ohm_m2": 21.3, "lowest_plasma_frequency_eV": 2.57, "highest_plasma_frequency_eV": 3.45, "resistivity_times_mean_free_path_along_best_axis_1e-16_ohm_m2": 18.1, "resistivity_times_mean_free_path_along_worst_axis_1e-16_ohm_m2": 24.9}, "structure": {"cell": {"a": 12.288, "b": 3.695, "c": 9.003, "beta": 119.58}, "sites": [["Y", "2a", 0, 0, 0], ["Sc", "4i", 0.2073, 0, 0.8003], ["Sc", "4i", 0.4008, 0, 0.6024], ["S", "4i", 0.2038, 0, 0.3115], ["S", "4i", 0.3945, 0, 0.1094]], "relaxed_in": "r²SCAN", "starting_structure": "a calculated one from the Alexandria database"}, "ground_state": {"method": "r²SCAN", "program": "dft", "energy_above_hull_meV_per_atom": 39, "magnetic_order": "none"}, "notes_on_the_results": {"notes": ["The plasma frequency is 3.45 eV along b, 2.85 at 2° from [10−1] and 2.57 at 22° from [101], with a root mean square of 2.98. On their own k-mesh, these sums have 0.54 states per eV and atom at the Fermi level.", "The resistivity times λ is 18.1 × 10⁻¹⁶ Ω m² along b, 21.9 at 14° from a and 24.9 at 14° from the normal to the ab plane, with a harmonic mean of 21.3."]}, "run_times": {"this_property": ["r²SCAN single point with band energies, 7 runs (9 atoms, 288 k-points): from 10 s (bands at 124 k-points) to 34 s (bands at 2,378 k-points) on 16 vCPUs (AMD EPYC), summing to 1.8 min.", "BoltzTraP2, band interpolation and Boltzmann transport, 4 runs (9 atoms, 6 bands): from 4 s (124 irreducible k-points) to 33 s (2,378 irreducible k-points) on 4 vCPUs (AMD EPYC), summing to 48 s.", "Together these used 32 vCPU-minutes."]}}